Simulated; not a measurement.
{"formula": "Cu2SnS3", "space_group": "Cc", "property": "relaxed structure and ground state", "method": {"name": "HSEsol", "program": "dft", "in_general": "The crystal is relaxed with density functional theory in a plane-wave PAW code, using HSEsol, a hybrid of PBEsol with a quarter of exact exchange at short range, with spin. DFT starts from a learned potential's guess (PET-MAD or PET-OMat) where that lies near the starting structure, and from the starting structure too where the guess goes far. A few collinear magnetic orders are tried wherever a moment survives, and the relaxation keeps the starting symmetry unless such an order lowers it. All this is at 0 K, for perfectly ordered crystals, without zero-point energy, spin–orbit coupling, a Hubbard U or long-range dispersion forces. Here r²SCAN relaxes each crystal first and searches its magnetic orders. HSEsol then relaxes it again on a coarser k-mesh, and its energy is corrected to the usual mesh by the change that r²SCAN shows between the two. In HSE06, where we tested it, that leaves an error of about 2 meV per atom in an insulator, and up to 20 in a metal. Where both functionals give a crystal no moments and a gap of over 0.15 eV, and r²SCAN shows that the coarser mesh displaces its structure, that is corrected in the same way.", "caveats": ["HSEsol keeps HSE06's screening length, which HSE06's authors chose partly by its agreement with 13 solids' measured band gaps, and this crystal may have been among them."]}, "values": {"volume_Å3_per_atom": 19.58, "density_g_per_cm3": 4.83, "formation_energy_eV_per_atom": -0.457, "band_gap_eV": 0.74, "least_direct_gap_eV": 0.74, "magnetic_order": "none"}, "structure": {"cell": {"a": 6.596, "b": 11.431, "c": 6.614, "beta": 109.53}, "sites": [["Cu", "4a", 0, 0.0824, 0], ["Cu", "4a", 0.0116, 0.249, 0.5], ["Sn", "4a", 0.0241, 0.4075, 0.0179], ["S", "4a", 0.3756, 0.0873, 0.1219], ["S", "4a", 0.3788, 0.2581, 0.6345], ["S", "4a", 0.4044, 0.4151, 0.1339]], "relaxed_in": "HSEsol", "starting_structure": "a measured one from the Crystallography Open Database", "before_relaxation": {"space_group": "Cc", "cell": {"a": 6.656, "b": 11.525, "c": 6.658, "beta": 109.51}, "sites": [["Cu", "4a", 0, 0.0832, 0], ["Cu", "4a", 0.0045, 0.2475, 0.4996], ["Sn", "4a", 0.007, 0.4147, 0.0023], ["S", "4a", 0.3563, 0.0905, 0.0967], ["S", "4a", 0.3751, 0.2679, 0.6327], ["S", "4a", 0.4043, 0.4104, 0.1094]]}}, "measured": ["Measured at an unlisted temperature: a = 6.656 Å, b = 11.525 Å, c = 6.658 Å and β = 109.51° (Kumar et al., Journal of Materials Chemistry A, 2021; COD 7246217). The relaxed volume is 2.4% smaller. In the measured cell, the relaxed fractional coordinates put every atom within 0.13 Å of its measured place."], "notes_on_the_results": {"notes": ["Relaxed Cu₂SnS₃: space group Cc, 12 atoms in the primitive cell, 19.58 Å³ per atom, 4.83 g/cm³", "Neighbours: Cu1 has 4 S (1 at 2.28, 2 at 2.29 and 1 at 2.34 Å) [CuS₄ tetrahedron, angles 104 to 114°]. Cu2 has 4 S (2 at 2.28, 1 at 2.29 and 1 at 2.33 Å) [CuS₄ tetrahedron]. Sn has 4 S (1 at 2.36, 1 at 2.37 and 2 at 2.47 Å) [SnS₄ tetrahedron, angles 103 to 115°]. S1 has 2 Cu at 2.33 and 2.34 Å and 2 Sn at 2.47 Å. S2 has 3 Cu (1 at 2.28 and 2 at 2.29 Å) and 1 Sn at 2.36 Å. S3 has 3 Cu (2 at 2.28 and 1 at 2.29 Å) and 1 Sn at 2.37 Å. The shortest Cu–Sn distance is 3.65 Å, Cu–Cu 3.75 Å and Sn–Sn 3.93 Å.", "Formation energy: −0.457 eV per atom, from fcc Cu (space group Fm-3m), grey Sn (space group Fd-3m) and orthorhombic S₈ (space group Fddd).", "Magnetism: no moments. No lower state with moments came from a search in r²SCAN, or from a start with high spins in HSEsol.", "r²SCAN had relaxed the crystal to 19.98 Å³ per atom.", "Band gap (HSEsol): 0.74 eV, direct, at Γ. On this structure r²SCAN's gap is 0.07 eV, and its least direct gap is 0.08 eV."]}, "run_times": {"this_calculation": ["r²SCAN single point, 4 runs (12 atoms): from 11 s (63 k-points) to 20 s (192 k-points) on 4 vCPUs (AMD EPYC), summing to 59 s.", "r²SCAN single point, 4 runs (12 atoms): from 12 s (135 k-points, spin-polarised, light settings) to 82 s (448 k-points) on 16 vCPUs, summing to 2.1 min.", "r²SCAN relaxation (12 atoms, 84 k-points, 4 steps): 8 s on 16 vCPUs (AMD EPYC).", "HSEsol single point, 5 runs (12 atoms): from 50 s (4×4×4 k-mesh) to 10 min (63 k-points, spin-polarised) on 16 vCPUs (AMD EPYC), summing to 21 min.", "PBEsol+U single point (12 atoms, 18 k-points, spin-polarised): 7 s on 4 vCPUs (AMD EPYC).", "HSEsol relaxation (12 atoms, 63 k-points, 6 steps): 27 min on 16 vCPUs (Intel Xeon).", "r²SCAN single point with band energies, 3 runs (12 atoms, 192 k-points): from 23 s (bands at 17 k-points) to 2.4 min (bands at 282 k-points) on 16 vCPUs, summing to 3.4 min.", "r²SCAN single point with band energies, 2 runs (12 atoms, 192 k-points, bands at 5 k-points): 17 to 19 s each on 4 vCPUs (AMD EPYC).", "HSEsol single point with band energies, 2 runs (12 atoms, 4×4×4 k-mesh): 88 s (bands at 1 k-point) and 3.8 min (bands at 5 k-points) on 16 vCPUs.", "Together these used 16 vCPU-hours."]}}